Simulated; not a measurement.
{"step": "CH3CHCH2* → CH2CHCH2* + H*", "face": "Rh(100)", "about": "Part of a network of reactions for the thermal atomic layer deposition of Rh on itself. The slab was cut from the crystal at rev-vdW-DF2's lattice (a = 3.811 Å), and is 7.6 Å thick, with its lowest 60% of atoms held. In rev-vdW-DF2 its surface energy is 14% above that of the lowest face that was tried, (111). In rev-vdW-DF2's tests of this slab with Cl, CO and an adatom, a finer k-mesh than the energies' moved an energy of adsorption by up to 0.01 eV (0.6%), a wider cell (where the site was the same) by 0.007 eV (0.4%), and more held layers by 0.02 eV (1.1%), where the percentages are of those energies' mean size.", "method": "Plane-wave PAW DFT in our DFT code. rev-vdW-DF2 made the structures and vibrations, from starts that learned potentials proposed, and r²SCAN+rVV10, optB88-vdW and RPBE are single points on those structures. optB88-vdW is close kin to rev-vdW-DF2, so their agreement shows little, and RPBE has no dispersion, so it binds large fragments too weakly. A star marks what is adsorbed. Each fragment is alone in its cell on a clean face, where a film that grows is crowded and rough. Energies are electronic, with no zero-point energy unless they say so. The slab is Rh80, with its lowest 48 atoms held, in a cell of 1.16 nm² by 25 Å, with a dipole correction. Its k-mesh is 2×2 shifted for structures and 3×3 for energies, which are extrapolated from a Gaussian smearing of 0.2 eV. Each energy had a search for lower electronic states. rev-vdW-DF2's also tested for a magnet, and the other methods have spin only where it found one. Wavenumbers are with the slab held still, so by the reduced mass the stretch of a bond to one of its atoms is too low, by up to about half where that atom is much the lighter. Reactants and products are each at their lowest found, and apart, from runs that aren't among those timed here. Free molecules and solids were relaxed in rev-vdW-DF2 too, in cells and meshes of their own, and each method has one cutoff for them and the slab. Atoms count as bonded within 1.22 times the sum of their covalent radii plus 0.1 Å, and hollows of different stacking aren't told apart.", "search": "The learned potential PET-MAD began 18 scans and 40 guesses with the bonds half made, and refined the lowest, which it also tried at 24 other places. Another learned potential climbed from 32 copies of the lowest tops. DFT tried 3 of the lowest paths, and a lower one may exist. Moves between sites and conformers are taken to be faster than the step. One calculator jumped between all these structures, which is the likely cause of any warning on its trajectory's energy.", "known_errors": ["Against 15 barriers of small molecules on Ru, Rh, Ir and NiAl, derived from measurements (three are those of functionals that match molecular beams, one of them RPBE), the mean absolute error was 0.41 eV (46% of the mean size) in rev-vdW-DF2, 0.50 (55%) in r²SCAN+rVV10, 0.35 (39%) in optB88-vdW and 0.16 (18%) in RPBE. On average rev-vdW-DF2 put the 7 from the gas 0.56 eV (77%) too low, the 5 splittings on the surface 0.29 eV (31%) too low and the 3 recombinations 0.28 eV (22%) too high. In rev-vdW-DF2, 29 differences between them of over 0.2 eV (0.87 on average) were 58% off, and 86% had the right sign. So rev-vdW-DF2 missed our pass mark (0.2 eV and 25%, with differences under 50% off and 85% right in sign). RPBE met it. Trends between faces are barely tested. No measured case had a halogen, a precursor or a large ligand, or was on Mo or a silicide.", "A random 162 steps were searched again on PET-MAD alone, about three times as hard and from another seed. In rev-vdW-DF2 its top was over 0.1 eV lower (about 14% of a typical barrier) in 24, and that much higher in 11. Only 10 of the lower ones were converged saddles that lead to the products, and those were at most 0.5 eV lower.", "As a test of the program alone, VASP made r²SCAN+rVV10 single points on the same structures for 1099 steps of smaller fragments without spin. Its barriers differed from our DFT code's by a mean 0.004 eV (0.6% of their mean size), and by at most 0.03."], "outcome": "The top is a saddle that was converged on DFT's forces, with a negative curvature along its mode. DFT relaxations from its two sides gave the structures before and after it. Those could stop at 0.05 eV/Å, so either may be a shelf and no true minimum.", "top_above_the_reactants_eV": {"rev-vdW-DF2": 0.22, "r²SCAN+rVV10": 0.19, "optB88-vdW": 0.3, "RPBE": 0.31, "range": "0.12 eV, 47% of their mean size (0.11 eV without RPBE)"}, "top_above_the_free_molecule_eV": {"rev-vdW-DF2": -1.21, "r²SCAN+rVV10": -1.52, "optB88-vdW": -1.11, "RPBE": -0.1, "range": "1.42 eV, 144% of their mean size (0.41 eV without RPBE)", "signs": "agree"}, "reaction_energy_eV": {"rev-vdW-DF2": -0.42, "r²SCAN+rVV10": -0.54, "optB88-vdW": -0.34, "RPBE": -0.22, "range": "0.32 eV, 84% of their mean size (0.20 eV without RPBE)", "signs": "agree"}, "rates": {"about": "By transition-state theory, at kT/h over the highest in free energy of the top and the two sides, with no tunnelling, diffusion or count of equivalent paths. Where two fragments meet, a constant is per site, and is to be multiplied by both coverages. The adsorbate's atoms vibrate harmonically on a rigid slab, with imaginary modes and those under 50 cm⁻¹ raised to that, which understates the entropy of what is loosely bound.", "°C": [200, 300, 400], "forward": {"rev-vdW-DF2_zero_point_change_to_the_top_eV": -0.1, "rev-vdW-DF2_prefactor_over_the_top_at_300_°C_per_s": "2.9e+12", "log10_rate_constant_per_s": {"rev-vdW-DF2": [11.1, 11.4, 11.6], "r²SCAN+rVV10": [11.5, 11.7, 11.8], "optB88-vdW": [10.4, 10.7, 11.0], "RPBE": [10.2, 10.6, 10.9], "range": [1.3, 1.1, 0.9], "range_without_RPBE": [1.1, 1.0, 0.8]}}, "backward": {"rev-vdW-DF2_zero_point_change_to_the_top_eV": 0.03, "rev-vdW-DF2_prefactor_over_the_top_at_300_°C_per_s": "5.8e+12", "log10_rate_constant_per_s": {"rev-vdW-DF2": [5.5, 6.8, 7.7], "r²SCAN+rVV10": [4.6, 6.1, 7.1], "optB88-vdW": [5.7, 6.9, 7.8], "RPBE": [6.8, 7.8, 8.6], "range": [2.2, 1.7, 1.5], "range_without_RPBE": [1.1, 0.8, 0.7]}}, "from_the_gas": {"about": "Of an ideal gas that is trapped at every collision, and then either leaves or takes this step, on 15 sites a nm².", "collisions_per_site_and_s_at_10_Pa": [12000.0, 11000.0, 10000.0], "log10_chance_per_collision": {"rev-vdW-DF2": [0.0, 0.0, 0.0], "r²SCAN+rVV10": [0.0, 0.0, 0.0], "optB88-vdW": [0.0, 0.0, 0.0], "RPBE": [-2.7, -3.0, -3.1], "range": [2.7, 3.0, 3.1], "range_without_RPBE": [0.0, 0.0, 0.0]}}}, "in_rev-vdW-DF2": {"apart": {"CH3CHCH2*": "C to 1 Rh (×2)", "CH2CHCH2*": "C to 1 Rh (×2); C to 2 Rh", "H*": "H to 2 Rh"}, "along_the_path": {"before": {"eV_against_the_top_on_the_structures_mesh": -0.02, "parting_C6–H8_Å": 1.22, "bonded": "C to 1 Rh (×3); H to 1 Rh"}, "top": {"eV_against_the_top_on_the_structures_mesh": 0.0, "parting_C6–H8_Å": 1.38, "bonded": "C to 1 Rh (×3); H to 1 Rh"}, "after": {"eV_against_the_top_on_the_structures_mesh": -0.63, "parting_C6–H8_Å": 3.43, "bonded": "C to 1 Rh (×3); H to 2 Rh"}}, "at_the_top": {"bonds_to_the_slab_Å": {"C1–Rh(s)": [2.12], "C4–Rh(s)": [2.21], "C6–Rh(s)": [2.25], "H8–Rh(s)": [1.73]}, "own_bonds_Å": {"C1–H2": 1.1, "C1–H3": 1.1, "C1–C4": 1.45, "C4–H5": 1.1, "C4–C6": 1.46, "C6–H7": 1.1, "C6–H8": 1.38, "C6–H9": 1.1}, "bader_charge_e": -0.03, "bader_charges_e": {"C1": -0.1, "H2": 0.04, "H3": 0.03, "C4": -0.07, "H5": 0.04, "C6": -0.08, "H7": 0.05, "H8": 0.0, "H9": 0.07}, "work_function_eV": {"clean": 5.37, "with_it": 4.69}, "d_band_centre_of_the_bonded_atoms_when_clean_eV": -1.69, "largest_move_of_a_slab_atom_Å": 0.22, "wavenumbers_cm-1": "530i 67 103 115 328 358 386 447 568 659 869 881 926 942 1050 1108 1173 1185 1348 1409 1417 1572 2954 2986 2999 3034 3063", "structure_Å": "C1 0.00 0.00 2.13; H2 -0.81 -0.61 2.56; H3 -0.05 1.06 2.43; C4 1.32 -0.60 2.15; H5 1.34 -1.69 2.32; C6 2.56 0.12 2.43; H7 2.45 1.16 2.74; H8 3.48 0.25 1.41; H9 3.28 -0.44 3.03; Rh(s) -0.40 -0.14 0.06; Rh(s) 2.31 -0.20 0.22"}}, "notes": ["No barrier was sought between the gas and its adsorbed state."], "run_times": ["a search for a fragment's poses with the learned potential PET-MAD (89 atoms): 952 s on 16 vCPUs (Intel Xeon).", "a search for a step's saddles with the learned potential PET-MAD (89 atoms): 1,106 s on 16 vCPUs (Intel Xeon).", "rev-vdW-DF2 search for a saddle and its ends in our DFT code, with the learned potential PET-MAD choosing the steps (89 atoms): 1,570 s on 16 vCPUs (Intel Xeon).", "rev-vdW-DF2 relaxation of a slab in our DFT code (80 atoms): 67 s on 16 vCPUs (Intel Xeon).", "rev-vdW-DF2 single point on a slab in our DFT code, with a search for lower electronic states, 3 runs (80 to 89 atoms): 36 to 594 s each on 16 vCPUs (AMD EPYC, Intel Xeon).", "r²SCAN+rVV10 single point on a slab in our DFT code, with a search for lower electronic states, 2 runs (80 to 89 atoms): 157 to 206 s each on 16 vCPUs (AMD EPYC).", "optB88-vdW single point on a slab in our DFT code, with a search for lower electronic states, 2 runs (80 to 89 atoms): 93 to 129 s each on 16 vCPUs (Intel Xeon).", "RPBE single point on a slab in our DFT code, with a search for lower electronic states, 2 runs (80 to 89 atoms): 47 to 153 s each on 16 vCPUs (AMD EPYC, Intel Xeon).", "searches for saddles and their ends with a learned potential, and not DFT (89 atoms): 15 s on one shared H100.", "rev-vdW-DF2 force constants of an adsorbate by finite differences in our DFT code, 2 runs (89 atoms): 615 to 661 s each on 16 vCPUs (AMD EPYC)."]}